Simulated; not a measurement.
{"material": "amorphous Sb₃₁Ge₂₂Se₄₇", "nominal_atomic_percent": {"Ge": 22.0, "Sb": 31.0, "Se": 47.0}, "how_its_cells_were_made": "A learned potential (a NEP) cooled 6 melts of about 100 atoms (starting temperature 1200 K) at 0.7 K/ps, under 0.3 GPa, and another, PET-MAD, annealed them. VASP, in r²SCAN+rVV10 without spin, then relaxed each glass's atoms and volume at 0 K. The melts were cooled under a load, which was chosen to bring six trial glasses near their measured densities. So fast a quench leaves more disorder than a real glass has, and the composition may really crystallise or unmix.", "cell": "Number 5 of 6. One cell's values scatter about the glass's.", "atoms_in_the_cell": {"Ge": 22, "Sb": 30, "Se": 46}, "structure": {"method": "A learned potential's quench, last relaxed in r²SCAN+rVV10 by our DFT code.", "cubic_cell_side_angstrom": 14.091, "positions_angstrom": {"Ge": [[0.89, 10.98, 6.45], [8.32, 12.79, 7.17], [2.85, 4.09, 1.64], [7.03, 13.61, 3.42], [10.98, 10.89, 3.38], [2.44, 5.59, 11.94], [7.67, 11.24, 11.85], [2.68, 7.25, 6.95], [1.24, 3.86, 4.53], [0.87, 12.33, 2.85], [11.77, 4.4, 3.58], [0.72, 9.84, 3.23], [4.73, 13.24, 10.71], [9.78, 1.66, 5.15], [3.74, 12.78, 5.15], [0.51, 1.19, 10.45], [2.72, 12.59, 12.07], [2.47, 9.54, 9.42], [5.19, 0.08, 0.43], [5.23, 9.94, 4.27], [9.63, 4.22, 10.49], [9.04, 11.04, 5.25]], "Sb": [[1.98, 8.73, 1.19], [5.68, 3.55, 11.03], [8.87, 2.82, 0.97], [6.89, 4.92, 0.36], [12.18, 11.46, 8.82], [6.86, 8.82, 0.16], [4.86, 3.9, 6.15], [12.94, 3.32, 7.51], [9.69, 13.33, 0.44], [1.54, 1.8, 2.77], [9.96, 12.6, 11.66], [11.03, 9.9, 12.22], [13.48, 4.99, 9.85], [4.93, 8.37, 12.05], [2.37, 9.86, 12.1], [10.3, 0.99, 9.33], [6.3, 2.27, 8.47], [12.34, 8.42, 0.68], [3.69, 5.15, 9.53], [13.42, 3.06, 11.97], [5.82, 7.12, 9.08], [9.97, 5.59, 5.19], [4.01, 0.46, 8.45], [6.04, 2.28, 3.94], [9.56, 7.96, 7.94], [6.68, 6.1, 3.08], [12.58, 13.5, 0.65], [9.13, 7.59, 3.29], [11.36, 4.3, 0.88], [0.35, 6.34, 0.8]], "Se": [[12.5, 12.84, 3.27], [3.55, 1.13, 4.43], [5.18, 8.24, 2.32], [3.33, 5.04, 4.07], [13.1, 1.88, 0.9], [13.53, 0.88, 8.33], [5.13, 3.05, 1.17], [2.81, 1.88, 10.29], [10.14, 10.78, 1.08], [4.32, 9.04, 7.88], [13.83, 5.64, 3.95], [4.03, 6.41, 13.55], [6.73, 0.21, 5.82], [7.78, 0.2, 9.37], [1.67, 11.65, 8.56], [6.34, 5.94, 6.67], [12.51, 8.86, 3.36], [0.51, 6.97, 12.29], [8.5, 8.96, 11.69], [9.74, 10.57, 8.55], [6.62, 11.42, 14.02], [10.57, 13.8, 6.97], [1.07, 7.77, 8.74], [1.17, 13.02, 5.29], [12.72, 10.41, 6.52], [2.87, 13.63, 0.09], [8.13, 8.82, 5.91], [9.64, 3.33, 8.26], [0.41, 13.1, 11.46], [12.14, 2.2, 4.38], [10.08, 6.69, 0.91], [9.87, 2.45, 11.98], [8.51, 3.48, 3.5], [12.72, 9.39, 10.34], [0.16, 10.45, 0.28], [6.1, 0.33, 12.27], [1.99, 9.22, 5.28], [7.36, 11.09, 3.43], [7.57, 5.4, 10.88], [1.8, 3.49, 12.93], [11.18, 6.0, 10.64], [11.62, 7.07, 6.62], [9.47, 13.87, 3.48], [5.94, 11.18, 10.21], [1.38, 3.77, 6.9], [3.9, 11.58, 2.96]]}}, "density": {"method": "The volume that VASP's r²SCAN+rVV10 gave after the learned potential's quench.", "known_error": "It was about 4% under the measured density in 32 chalcogenide glasses and films.", "g_per_cm3": 5.27}, "thermal_conductivity": {"method": "Calculated by the harmonic theory of Allen and Feldman, in r²SCAN+rVV10 without spin, by our plane-wave PAW DFT code. That relaxed the cell's atoms again at its volume, to 0.003 eV/Å, and found its force constants by perturbation theory, at 300 eV and Γ. They were interpolated to 4×4×4 wavevectors, with the long-ranged forces of the Born charges. A mode's diffusivity sums its couplings to the others by the heat flux, and we gave that sum's delta function a Gaussian's standard deviation of 0.37 meV, which is four spacings of the lower half of the modes. The modes have Bose–Einstein statistics, and the structure is frozen at every temperature. Anharmonicity, the long free paths of sound waves, any electrons' heat and a film's interfaces are left out.", "known_error": "It usually reads low, and it failed its check on changes. For about 35 chalcogenide glasses and films at room temperature, it gave a median of about 0.75 of the measured value, and 0.6 to 1.15 for eight in ten. Most bulk selenides read about 0.7, as did Ge₂Sb₂Te₅, the best-measured film, while one laboratory's films and two Te-rich glasses mostly read high. It followed the changes among bulk Ge–Ga–Se glasses, but among like tellurides it did worse than assuming none. Other temperatures are unchecked, and many such glasses soften or crystallise below 600 K.", "at_300_k_w_per_m_k": 0.177, "along_x_y_and_z_at_300_k_w_per_m_k": [0.191, 0.166, 0.174], "by_temperature_w_per_m_k": {"100 K": 0.16, "150 K": 0.17, "200 K": 0.174, "250 K": 0.176, "300 K": 0.177, "400 K": 0.178, "500 K": 0.179, "600 K": 0.179}}, "dielectric_response": {"method": "Perturbation theory in r²SCAN+rVV10 by our DFT code, on one shifted k-point, with the ions' part from the harmonic modes at Γ. One soft mode can dominate that part in a cell.", "known_error": "These weren't checked against measurements, and defect levels in a quenched cell's gap can inflate them. In 99 chalcogenide cells the electronic constant was a median 6% above that of a method in VASP, and the static one 9%. In this cell, the program warned that the k-points may be too few for this response.", "electronic_dielectric_constant": 15.8, "static_dielectric_constant": 31.4, "mean_born_charges_e": {"Ge": 2.32, "Sb": 1.85, "Se": -2.32}}, "run_times": ["r²SCAN+rVV10 relaxation, perturbation theory with a field and Allen–Feldman sums in our DFT code (98 atoms): 960 s on 16 vCPUs (AMD EPYC)."]}